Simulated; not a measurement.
{"formula": "K4NdEr3Se8", "space_group": "R-3m", "property": "band gap", "method": {"name": "HSE06, without phonons or spin–orbit coupling", "program": "our DFT code", "known_error": "In our tests on six semiconductors with 4f electrons in the core, HSE06's gap was narrower than the measured one, mostly an edge of absorption, by 0.35 eV on average and by up to 0.6."}, "notes": ["Whether the gap is direct is left open, since the calculated cell is nearly 4 copies of a smaller one, whose bands it folds together.", "Real 4f levels can lie within the gap, and absorb light below it.", "The remaining notes are on the crystal's structure and ground state.", "Nd and Er are calculated as trivalent, with their 4f electrons held in the core, so those moments and levels are left out. Their PAW files are pslibrary's, regenerated with an added f projector that was set by agreement with VASP."], "values": {"band_gap_eV": 2.68, "gap_type": null, "least_direct_gap_eV": null}, "structure": {"cell": {"a": 8.352, "c": 22.67}, "sites": [["K", "3a", 0, 0, 0], ["K", "9e", 0.5, 0, 0], ["Nd", "3b", 0, 0, 0.5], ["Er", "9d", 0.5, 0, 0.5], ["Se", "6c", 0, 0, 0.2349], ["Se", "18h", 0.162, 0.838, 0.097]], "relaxed_in": "r²SCAN+rVV10", "starting_structure": "a calculated one from the Alexandria database"}, "ground_state": {"method": "r²SCAN+rVV10", "program": "our DFT code", "energy_above_hull_meV_per_atom": 5, "band_gap_eV": 2.21, "magnetic_order_without_4f_moments": "none"}, "run_times": {"this_property": ["Our DFT code, HSE06 single point with band energies (16 atoms, 25 k-points, bands at 2 k-points): 2.2 min on 16 vCPUs (Intel Xeon)."]}}